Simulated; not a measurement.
{"formula": "Co2Pt", "space_group": "Immm", "property": "Bader charges", "method": {"name": "r²SCAN, with Bader's analysis of the density", "program": "our DFT code", "known_error": "In our tests on over 100 crystals, our DFT code's and VASP's mean charges of an element differed by 0.01 e in the median, and by about 0.3 e at most, in perchlorates, where our DFT code's match a calculation with all the electrons."}, "notes": ["A Bader charge is not an oxidation state: in a salt it's usually smaller, and in an alloy it also counts how the atoms share the space.", "Our own script averages the atoms' charges, and gives any maximum of the density on a bond between two like atoms of a non-metal or metalloid to those atoms.", "Electrons between the atoms, as in an electride, count as an atom's unless the density has a maximum there.", "The values leave out spin–orbit coupling.", "The remaining notes are on the crystal's structure and ground state.", "r²SCAN puts the magnetic metals Cr, Fe and Co too low in energy beside many of their compounds, so one that has been made can seem unstable, most of all where that element is among its competing phases.", "r²SCAN can give a metal moments that are too large, or that the real one lacks, and can choose the wrong order."], "values": {"mean_charges_e": {"Co": 0.36, "Pt": -0.71}, "mean_basin_volumes_Å3": {"Co": 10.3, "Pt": 16.9}}, "structure": {"cell": {"a": 2.642, "b": 3.575, "c": 7.951}, "sites": [["Co", "4i", 0, 0, 0.3245], ["Pt", "2a", 0, 0, 0]], "relaxed_in": "r²SCAN", "starting_structure": "a calculated one from the Alexandria database"}, "ground_state": {"method": "r²SCAN", "program": "our DFT code", "energy_above_hull_meV_per_atom": 71, "magnetic_order": "ferromagnetic"}, "notes_on_the_results": {"notes": ["The remaining notes are on the crystal's structure and ground state.", "Another structure of this formula, one from Alexandria in space group Pnma, lies 31 meV per atom below the crystal."]}, "run_times": {"this_property": ["Our DFT code, r²SCAN single point with Bader charges (3 atoms, 6,000 k-points, spin-polarised): 65 s on 16 vCPUs (Intel Xeon)."]}}